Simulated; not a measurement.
{"series": "The residual resistivity of TiSi2 (C54) with Co on sites of Ti", "what_changes": "their number", "about": "These values are gathered from the members' own records, and the series may have further members that aren't given here. A pair of members is compared in the methods that have both. The methods disagree on it if two put it in opposite orders, each by more than any stated margin, and it's otherwise too close to tell if one is within that margin. Signs are counted likewise. A percentage is null where the mean size is within the margin. Agreement between methods doesn't show that they're right.", "quantities": [{"quantity": "the residual resistivity, in µΩ·cm", "methods_and_checks": ["The Kubo–Greenwood formula on plane-wave DFT in VASP, with our own extrapolation from an added scattering rate η to none, in three random supercells of about 200 sites, with their atoms at rest after relaxations by a learned potential and then PBEsol. The cells' scatter leaves a value unsure by several per cent or more, in all the methods alike, so close members' order is unsure. We didn't calculate whether a crystal would hold so much disorder. We compared about 680 of our results with about 3 defects for each 100 sites, in PBEsol, with the dilute limit by another method and program, which they needn't match exactly. In hosts with ample carriers, about 530 defects with no spin gave a median of 0.99 times that limit, with four fifths between 0.78 and 1.22 times, and all between 0.3 and 2.5. Another 70 weak scatterers, whose limit is under 5 µΩ·cm, gave 0.8 to 2.3 times, and 34 that were run with spin 0.2 to 1.9. In semimetals and other hosts with few carriers, 46 gave 0.1 to 3.3 times. That leaves out the cases that we call unresolved and ten whose guests lay in another place, and no larger amount was compared. The functionals share these errors, so their spread is no bound on them. This method narrowly passed its lab check on crystals. r²SCAN (or PBEsol, for three with moments) was off by a factor of 1.32 on average, where our limit for passing is 1.35, against the measured residual resistivities of 21 crystals with 2 to 26% of vacancies or solutes. It gave 0.6 to 1.3 times the measured value, but 3.5 times for one nitride whose perfect crystal is unstable. It put in the right order all ten pairs that differ only in amount, and whose measured values differ by over 20%. None had interstitials or exchanged atoms, and none was of NiAl, TiN, Ru, Mo, Rh or Ir."], "members": [{"member": "2.9 for each 100 of all its sites, which is 9% of its Ti sites", "r²SCAN": 113.0, "PBEsol": 115.0, "LDA": 116.0}, {"member": "11.9 for each 100 of all its sites, which is 36% of its Ti sites", "r²SCAN": 227.0, "PBEsol": 222.0, "LDA": 222.0}], "agreement": {"margin": 2.0, "all methods": {"on_each_member's_sign": {"agree": 2, "disagree": 0}, "on_each_pair's_order": {"agree": 1, "disagree": 0}}, "PBEsol against r²SCAN": {"on_each_member's_sign": {"agree": 2, "disagree": 0}, "on_each_pair's_order": {"agree": 1, "disagree": 0}, "mean_difference": -1.5, "mean_absolute_difference_as_percent_of_the_mean_size": 2.1, "mean_absolute_difference_in_changes_between_members_as_percent_of_their_mean_size": 6.1}, "LDA against r²SCAN": {"on_each_member's_sign": {"agree": 2, "disagree": 0}, "on_each_pair's_order": {"agree": 1, "disagree": 0}, "mean_difference": -1.0, "mean_absolute_difference_as_percent_of_the_mean_size": 2.4, "mean_absolute_difference_in_changes_between_members_as_percent_of_their_mean_size": 7.0}}}]}